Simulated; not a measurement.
{"formula": "Rh4PtZn2Sn", "space_group": "P4/mmm", "property": "optical response and colour of a metal", "method": {"name": "r²SCAN", "program": "dft", "known_error": "In our tests on 21 metals, its reflectance near 633 nm missed the measured one by 4 percentage points in the median, but by 19 to 28 in copper, TiN and AuAl₂, and in an earlier test by 38 in VN."}, "notes": ["The spectrum is that of independent particles, without local fields or spin–orbit coupling. The free electrons' damping isn't calculated, but taken as 0.1 eV. The transitions between bands are smeared by 0.1 eV, and their lifetimes, which would smooth peaks and dips, are left out.", "A reflectance is a flat surface's at normal incidence, and the colour is that of its mirror reflection in daylight. They and ε are means over polarisations. The film is free-standing and has that mean ε, and the sunlight is AM1.5G. The sphere is far smaller than the wavelength, and a value for a range is a mean over photon energy.", "The lowest plasmon is taken as the first energy at which ε₁ rises through zero with an ε₂ under 2, or under 5 if that zero is sharp."], "structure": {"cell": {"a": 4.467, "c": 5.836}, "sites": [["Rh", "4i", 0, 0.5, 0.2458], ["Pt", "1a", 0, 0, 0], ["Zn", "1b", 0, 0, 0.5], ["Zn", "1c", 0.5, 0.5, 0], ["Sn", "1d", 0.5, 0.5, 0.5]], "relaxed_in": "r²SCAN", "starting_structure": "a calculated one from the Open Quantum Materials Database"}, "values": {"unscreened_plasma_energy_of_free_electrons_eV": 2.66, "least_unscreened_plasma_energy_over_polarisations_eV": 2.6, "polarisation_of_plasmon_and_onset": "none, as they are those of the mean ε", "lowest_plasmon_eV": null, "interband_onset_eV": null, "reflectance_percent": {"450 nm": 57, "550 nm": 60, "633 nm": 62, "650 nm": 63}, "permittivity_at_633_nm": {"ε1": -4.7, "ε2": 29}, "interband_ε2": {"0.5 eV": 62, "0.75 eV": 53, "1 eV": 52, "1.25 eV": 37, "1.5 eV": 35, "2 eV": 27, "3 eV": 14, "5 eV": 6.4}, "plasmonic_quality_−ε1/ε2_at_633_nm": 0.16, "colour_CIELAB": {"L*": 82, "a*": 0, "b*": 3, "C*": 3}, "sunlight_absorbed_by_an_opaque_piece_percent": 39, "daylight_through_a_10_nm_film_percent": 18, "width_of_hyperbolic_range_eV": 0.0, "absorption_of_a_small_sphere_in_water_um2_per_um3": {"400 to 700 nm": 14, "700 to 1350 nm": 3.6}, "mean_interband_ε2_from_800_to_2500_nm": 47}, "ground_state": {"method": "r²SCAN", "program": "dft", "energy_above_hull_meV_per_atom": 103, "magnetic_order": "none"}, "notes_on_the_results": {"notes": ["The free electrons' plasma energy is 2.66 eV (2.6 across c and 2.8 along c). The mean ε₁ first rises through zero at 0.32 eV, but with an ε₂ of 99 that is too damped to count as a plasmon. The mean ε has no plasmon up to 24 eV.", "Up to 8 eV, the mean ε₂ of the transitions between bands has a local peak of 7.6 at 6.4 eV. It is already over 1 at 0.3 eV, the lowest energy that is looked at, so no onset is given.", "At 633 nm, by axis, ε is −7.2 + 29i across c and 0.29 + 29i along c. Depending on the polarisation, it reflects 64% across c and 59% along c, a contrast of 5 points.", "Between 0.5 and 5 eV, a small sphere of it in water absorbs with its most prominent peak at 4.52 eV, where its cross-section for each volume is 63 μm² per μm³ and ε is −1.7 + 6.1i for the polarisation that absorbs most. The sphere's plasmon needs ε₁ near −3.5 and a small ε₂.", "From 6.79 eV to 7.71 eV, ε₁ is negative for one polarisation and positive for another, and that is the widest of several such stretches. But to count as hyperbolic it has to be larger in size than ε₂ in both, and no such range is 0.05 eV wide. Within that stretch it comes nearest at 7.48 eV, where ε is 0.47 + 6.3i across c and −0.53 + 6.3i along c."]}, "run_times": {"this_property": ["r²SCAN single point with independent-particle optics (8 atoms, 490 k-points, 245-point k-mesh for the optics, 125 bands, k·p interpolation between the k-points): 97 s on 4 vCPUs (Intel Xeon)."]}}